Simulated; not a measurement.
{"material": "amorphous Al₅₅Hf₄₅ oxide", "nominal_atomic_percent": {"Al": 20.18, "Hf": 16.51, "O": 63.3}, "how_its_cells_were_made": "The learned potential PET-MAD-S 1.6 cooled 6 melts of about 99 atoms (starting temperature 3900 to 4500 K) at 86 to 99 K/ps, with its pressure corrected to DFT's, to 45% of their starting temperature, and then to 300 K in a few ps. VASP, in r²SCAN+rVV10 without spin, then relaxed each glass's atoms and volume at 0 K. Springs kept the hot anions from pairing. So fast a quench leaves more disorder than a real glass has, and the composition may really crystallise or unmix.", "cell": "Number 4 of 6. One cell's values scatter about the glass's.", "atoms_in_the_cell": {"Al": 20, "Hf": 16, "O": 62}, "structure": {"method": "A learned potential's quench, last relaxed in r²SCAN+rVV10 by our DFT code.", "cubic_cell_side_angstrom": 10.455, "positions_angstrom": {"Al": [[10.27, 7.44, 10.29], [0.72, 9.87, 1.38], [3.72, 0.11, 1.17], [6.07, 0.23, 8.03], [7.67, 3.22, 4.09], [10.33, 5.93, 5.96], [5.29, 3.94, 5.48], [4.88, 8.03, 4.57], [7.72, 9.1, 5.57], [9.74, 2.02, 1.2], [10.08, 9.74, 6.7], [2.22, 8.03, 5.73], [6.78, 7.08, 2.06], [8.26, 9.77, 2.59], [0.26, 8.32, 3.87], [5.98, 9.38, 0.44], [7.39, 6.17, 4.81], [3.66, 1.97, 6.98], [7.63, 8.23, 8.53], [0.31, 3.34, 3.74]], "Hf": [[5.18, 4.05, 9.39], [1.87, 2.28, 9.61], [1.87, 5.55, 8.46], [8.39, 4.89, 1.07], [6.68, 2.08, 1.6], [2.37, 0.57, 3.82], [2.73, 5.07, 5.07], [2.68, 9.8, 8.41], [8.43, 5.51, 8.07], [4.65, 6.97, 7.5], [0.56, 2.61, 6.54], [5.51, 0.61, 4.85], [8.64, 2.55, 8.79], [3.36, 7.64, 2.26], [3.61, 3.69, 2.13], [1.15, 5.45, 1.53]], "O": [[3.29, 5.75, 1.58], [4.28, 4.08, 3.99], [9.51, 9.08, 5.1], [7.96, 6.44, 3.19], [2.71, 0.47, 10.17], [1.33, 7.24, 2.51], [1.15, 1.96, 4.58], [1.64, 9.31, 4.51], [5.35, 2.37, 6.22], [1.29, 6.4, 10.13], [6.42, 9.31, 9.2], [3.27, 7.08, 4.3], [4.38, 8.82, 0.87], [6.46, 10.2, 6.38], [10.16, 3.72, 1.99], [4.69, 5.44, 6.14], [9.92, 9.15, 2.49], [8.62, 6.14, 6.03], [7.42, 3.81, 2.48], [3.99, 5.52, 8.87], [10.31, 1.9, 9.92], [5.3, 7.25, 2.96], [7.25, 8.73, 1.48], [1.22, 3.7, 8.32], [2.19, 3.68, 0.56], [0.75, 7.06, 5.03], [2.38, 9.65, 2.05], [9.2, 4.58, 9.66], [0.64, 1.1, 1.88], [0.45, 9.06, 10.32], [1.84, 4.3, 3.21], [7.27, 9.92, 4.02], [6.52, 7.66, 5.31], [4.03, 8.41, 6.17], [6.65, 6.86, 7.99], [1.98, 1.36, 7.66], [9.26, 3.64, 7.23], [8.37, 0.89, 1.81], [9.79, 6.35, 1.2], [3.9, 2.77, 8.72], [6.79, 5.98, 0.69], [3.5, 1.61, 2.32], [8.83, 7.26, 9.31], [9.88, 1.02, 7.07], [0.61, 4.46, 5.32], [2.48, 6.43, 6.74], [2.8, 3.46, 6.25], [0.07, 6.05, 7.69], [3.53, 0.98, 5.36], [7.08, 1.41, 8.71], [8.51, 9.04, 7.28], [3.52, 8.1, 8.74], [1.26, 9.06, 7.09], [6.92, 4.11, 8.49], [4.33, 0.35, 7.86], [9.26, 2.82, 4.46], [5.5, 0.58, 0.87], [5.19, 3.41, 0.86], [4.48, 9.65, 3.79], [8.1, 2.82, 0.38], [6.4, 1.98, 3.67], [6.89, 4.47, 5.03]]}}, "density": {"method": "The volume that VASP's r²SCAN+rVV10 gave after the learned potential's quench.", "known_error": "It was 4% from the measured density (root mean square) in 45 oxide glasses and dense films.", "g_per_cm3": 6.38}, "thermal_conductivity": {"method": "Calculated by the harmonic theory of Allen and Feldman, in r²SCAN+rVV10 without spin, by our plane-wave PAW DFT code. That relaxed the cell's atoms again at its volume, to 0.003 eV/Å, and found its force constants by perturbation theory, at 500 eV and Γ. They were interpolated to 4×4×4 wavevectors, with the long-ranged forces of the Born charges. A mode's diffusivity sums its couplings to the others by the heat flux, and we gave that sum's delta function a Gaussian's standard deviation of 1.4 meV, which is four spacings of the lower half of the modes. The modes have Bose–Einstein statistics, and the structure is frozen at every temperature. Anharmonicity, the long free paths of sound waves, any electrons' heat and a film's interfaces are left out.", "known_error": "It usually reads low, and it failed its check on films. For about 55 bulk oxide glasses at room temperature, it gave a median 0.8 of the measured value, and 0.65 to 1.1 for eight in ten. About a quarter of those were measured as diffusivities, which we multiplied by our own heat capacities. For 19 oxide and nitride films the median was 0.8 too, but that range was 0.5 to 1.6, and it predicted the changes between one laboratory's films no better than assuming none. In–Zn and In–Ga–Zn oxides read 0.45 to 0.75, and no oxide of Hf or Zr could be checked. Other temperatures are nearly unchecked, and the cold values can be much lower still, as Si₃N₄'s was at 100 K.", "at_300_k_w_per_m_k": 0.918, "along_x_y_and_z_at_300_k_w_per_m_k": [1.0, 0.885, 0.87], "by_temperature_w_per_m_k": {"100 K": 0.381, "150 K": 0.568, "200 K": 0.719, "250 K": 0.834, "300 K": 0.918, "400 K": 1.03, "500 K": 1.09, "600 K": 1.13}}, "dielectric_response": {"method": "Perturbation theory in r²SCAN+rVV10 by our DFT code, on a shifted 2×2×2 mesh, with the ions' part from the harmonic modes at Γ. One soft mode can dominate that part in a cell.", "known_error": "These weren't themselves checked against measurements. In 356 oxide cells both constants were a median 2% above those of a method in VASP, whose static constant erred by about 25% against measured oxides. That one was 1.6 to 1.8 times too high for five of nine films with much La or Zr, and only 0.4 to 0.6 of the four highest measured constants, those of Nb₂O₅, SrTa₂O₆, LaLuO₃ and a bismuth borate.", "electronic_dielectric_constant": 3.56, "static_dielectric_constant": 13.8, "mean_born_charges_e": {"Al": 2.9, "Hf": 4.72, "O": -2.15}}, "run_times": ["r²SCAN+rVV10 relaxation, perturbation theory with a field and Allen–Feldman sums in our DFT code (98 atoms): 570 s on 16 vCPUs (AMD EPYC)."]}